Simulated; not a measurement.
{"formula": "CaLa2Sn2", "space_group": "P4/mbm", "property": "relaxed structure and formation energy", "method": {"name": "r²SCAN", "program": "dft", "known_error": "On alloys and other crystals with few anions or none in our tests, it missed measured formation enthalpies by 0.05 eV per atom and volumes by 1.5% on average. Its competing phases and elements may have used any of our builds. Put on one zero, their energies agreed within 0.13 meV per atom in nine of ten, but about one magnetic run in fifty ended in another state."}, "notes": ["A learned potential took the relaxation's first steps, and DFT finished it. No distortion of lower symmetry was looked for, except any that an order of spins or orbitals brings, so the crystal may be unstable against one.", "The values with spin–orbit coupling rest on a further run, with no atom moved. All the others leave it out.", "The hull is built from a list of measured and predicted phases of these elements, in the same method. Most of those were relaxed by a learned potential and then loosely by DFT, which in a few left the potential's cell as it was.", "The states at the Fermi level are averaged over about 0.1 eV.", "The formation energy is relative to fcc Ca, double hcp La and grey Sn.", "Our list of phases has no other structure of this formula, so none was compared.", "r²SCAN puts grey tin, the reference for Sn, about 0.1 eV per atom too far below white tin, the metal (against the real difference in Mehl et al., arXiv:2010.07168). So a metal's formation energy can be about 0.1 eV too high for each Sn atom, as our fit to measured intermetallics also finds, with a wide scatter. That changes its energy above the hull only where elemental Sn is a competing phase."], "structure": {"cell": {"a": 8.297, "c": 4.761}, "sites": [["Ca", "2a", 0, 0, 0], ["La", "4h", 0.1758, 0.6758, 0.5], ["Sn", "4g", 0.3769, 0.8769, 0]], "relaxed_in": "r²SCAN", "before_relaxation": {"source": "a calculated one from the Alexandria database", "space_group": "P4/mbm", "cell": {"a": 8.302, "c": 4.739}, "sites": [["Ca", "2a", 0, 0, 0], ["La", "4h", 0.1751, 0.6751, 0.5], ["Sn", "4g", 0.3758, 0.8758, 0]]}}, "values": {"formation_energy_eV_per_atom": -0.88, "energy_above_hull_meV_per_atom": 1, "cohesive_energy_eV_per_atom": 4.17, "band_gap_eV": 0.0, "states_at_fermi_level_per_eV_per_atom": 0.41, "unenhanced_sommerfeld_coefficient_mJ_per_K2_per_mol_of_atoms": 0.96, "density_g_per_cm3": 5.63, "volume_Å3_per_atom": 32.78, "magnetic_order": "none", "formation_energy_with_spin_orbit_eV_per_atom": -0.883, "band_gap_with_spin_orbit_eV": 0.0, "states_at_fermi_level_with_spin_orbit_per_eV_per_atom": 0.41, "dimensions_of_bonding": 3, "is_polar": false, "nearest_neighbours_Å": {"Sn–Sn": 2.89, "Ca–Sn": 3.29, "La–Sn": 3.35}, "neighbours": {"Ca": "4 Sn at 3.29 Å and 8 La at 3.88 Å", "La": "6 Sn (2 at 3.35 and 4 at 3.47 Å) and 4 Ca at 3.88 Å", "Sn": "1 Sn at 2.89 Å, 2 Ca at 3.29 Å and 6 La (2 at 3.35 and 4 at 3.47 Å)"}, "lowest_mixture_of_other_formulas": [{"formula": "La4Sn3", "space_group": "I-43d", "share_of_atoms": 0.7, "formation_energy_eV_per_atom": -0.931, "structure_is_by_analogy": true}, {"formula": "Ca2Sn", "space_group": "Pnma", "share_of_atoms": 0.3, "formation_energy_eV_per_atom": -0.766, "structure_is_from": "the Materials Project"}], "energy_above_that_mixture_meV_per_atom": 1}, "notes_on_the_results": {"notes": ["The relaxed crystal is itself among the listed phases, one from OQMD.", "No lower state came from starting with parallel or opposed spins."]}, "run_times": {"relaxation_and_ground_state": ["The learned potential PET-MAD, first guess at the structure, which DFT may not use (10 atoms): 12 s on 4 vCPUs (AMD EPYC).", "r²SCAN single point, 9 runs (10 atoms): from 9 s (90 k-points, light settings) to 45 s (90 k-points, spin-polarised, light settings) on 4 vCPUs (AMD EPYC), summing to 3.0 min.", "r²SCAN single point, 3 runs (20 atoms, 54 k-points, spin-polarised, light settings): 10 to 14 s each on 16 vCPUs (AMD EPYC), summing to 36 s.", "r²SCAN relaxation (10 atoms, 128 k-points, 5 steps): 12 s on 16 vCPUs (AMD EPYC).", "r²SCAN single point with band energies (10 atoms, 128 k-points, bands at 98 k-points): 15 s on 16 vCPUs (AMD EPYC).", "r²SCAN single point with density of states (10 atoms, 54 k-points, 432-point k-mesh for the density of states): 22 s on 4 vCPUs (AMD EPYC).", "r²SCAN+SOC single point with density of states (10 atoms, 54 k-points, 432-point k-mesh for the density of states): 27 s on 16 vCPUs (AMD EPYC).", "Together these used 38 vCPU-minutes."]}}